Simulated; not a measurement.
{"formula": "MnRh5Pt2", "space_group": "I4/mmm", "property": "electric field gradients and quadrupole couplings", "method": {"name": "r²SCAN", "program": "dft", "known_error": "These runs use the DFT code's usual PAW data, as the ground state did."}, "notes": ["The gradients are for atoms at rest. Vzz is the tensor's principal value of largest size. A coupling is the size of eQVzz/h, for the isotope's tabulated quadrupole moment Q (Stone, IAEA, INDC(NDS)-0833, 2021). A site's number counts its element's sites in the structure's order.", "Spin–orbit coupling is left out, which can move the gradients at and beside Pt. In our tests it moved some heavy elements' by next to nothing, and Bi's in Bi₂Se₃ by over half.", "We haven't compared a gradient at Pt with measurement, so the known error doesn't cover it.", "The remaining notes are on the crystal's structure and ground state.", "r²SCAN can give a metal moments that are too large, or that the real one lacks, and can choose the wrong order."], "caution": "Some of these results are doubtful; see the notes after them.", "structure": {"cell": {"a": 3.831, "c": 15.361}, "sites": [["Mn", "2a", 0, 0, 0], ["Rh", "2b", 0, 0, 0.5], ["Rh", "8g", 0, 0.5, 0.1208], ["Pt", "4e", 0, 0, 0.2511]], "relaxed_in": "r²SCAN", "starting_structure": "a calculated one from the Alexandria database"}, "values": {"sites": {"Mn": {"Vzz_1e21_V_per_m2": 0.76, "asymmetry": 0.84, "isotope": "55Mn", "quadrupole_coupling_size_MHz": 6.08, "highest_NQR_line_MHz": 1.65}, "Rh1": {"Vzz_1e21_V_per_m2": -0.7, "asymmetry": 0.76}, "Rh2": {"Vzz_1e21_V_per_m2": -0.76, "asymmetry": 0.49}, "Pt": {"Vzz_1e21_V_per_m2": 2.69, "asymmetry": 0.06, "Vzz_axis": "at 86° to its shortest bond (to Pt)"}}}, "ground_state": {"method": "r²SCAN", "program": "dft", "energy_above_hull_meV_per_atom": 91, "magnetic_order": "antiferromagnetic", "kind_of_order_is_decided_in_this_method": false}, "notes_on_the_results": {"notes": ["By Löwdin's projections in the DFT code, Pt's d orbitals hold 8.89 electrons, and dxy + dx²−y² − (dxz + dyz)/2 − dz² is −0.02, with z along the axis of Vzz. These counts move charge from anions to cations, so they compare only between sites with like neighbours, and to about 0.03 electron. A positive imbalance makes Vzz more positive, but uneven p orbitals, which aren't counted, often outweigh it.", "The gradient at Pt is what is left of large parts that cancel.", "At Mn, Rh1 and Rh2, a coarser mesh of k-points may change the gradient by up to a quarter, or by 0.04 × 10²¹ V/m² where it is small.", "The gradients are those of the magnetic state, whose order, uneven filling of the orbitals or slight distortion can give a site a gradient or an asymmetry that the structure's symmetry forbids. Where it makes a site's atoms differ, the largest is given. Vzz runs from −0.76 to +0.37 at Rh2. An NQR line leaves out the hyperfine field of that order, which would split it.", "Where the asymmetry is near 1, Vzz's sign and axis say little.", "The remaining notes are on the crystal's structure and ground state.", "The magnetic order is undecided, since the lowest states are too close to rank with confidence."]}, "run_times": {"this_property": ["r²SCAN single point with electric field gradients (16 atoms, 972 k-points, spin-polarised): 3.0 min on 16 vCPUs (Intel Xeon).", "r²SCAN single point with electric field gradients on a coarser k-mesh as a check (16 atoms, 450 k-points, spin-polarised): 3.1 min on 16 vCPUs (Intel Xeon).", "r²SCAN single point (16 atoms, 400 k-points, spin-polarised): 68 s on 16 vCPUs (AMD EPYC).", "Together these used 1.9 vCPU-hours."]}}